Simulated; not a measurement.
{"formula": "Sr2Ti3O8", "space_group": "C2/m", "property": "electronic permittivity and Born charges", "method": {"name": "HSE06 perturbation theory, with the ions held, on the structure from r²SCAN", "program": "dft", "known_error": "In our tests of HSE06 on 19 crystals without moments, the electronic permittivity was typically 2% from the measured one, and at worst 35% too low."}, "notes": ["The indices and the reflectance, at normal incidence, hold well below the gap and above the vibrations, and the polarisability is by Clausius and Mossotti's relation. A single permittivity is a mean over directions, and the single index and the reflectance follow from the mean electronic permittivity. The principal indices are listed lowest first, and the birefringence is their spread.", "Tensors have x along a and y in the plane of a and b, and a Born tensor is that of the atom at its site's listed position, with a row for each direction of the field. An element's sites are numbered in the structure's order.", "The structure's stability wasn't tested in HSE06.", "The remaining notes are on the crystal's structure and ground state.", "In a wide-gap oxide of Ti, V, Nb, Ta, Mo or W, the gap in r²SCAN is typically 0 to 15% below the measured edge of absorption, by our tests."], "values": {"electronic_permittivity": 4.02, "refractive_index": 2.01, "principal_refractive_indices": [1.839, 2.078, 2.089], "birefringence": 0.25, "reflectance_below_the_gap": 0.112, "electronic_polarisability_Å3_per_formula_unit": 20.7, "electronic_permittivity_tensor": [[3.43, 0, -0.2], [0, 4.36, 0], [-0.2, 0, 4.27]], "born_charges_e": [{"site": "Sr", "mean": 2.66, "tensor": [[3.3, 0, 0.4], [0, 2.22, 0], [0.57, 0, 2.46]]}, {"site": "Ti1", "mean": 5.22, "tensor": [[4.11, 0, -1.81], [0, 4.98, 0], [-2.8, 0, 6.59]]}, {"site": "Ti2", "mean": 4.75, "tensor": [[2.55, 0, -0.3], [0, 6.49, 0], [0, 0, 5.22]]}, {"site": "O1", "mean": -2.55, "tensor": [[-1.73, 0, 0.14], [0, -2.7, 0], [0.17, 0, -3.21]]}, {"site": "O2", "mean": -2.42, "tensor": [[-2.14, 0, 0.41], [0, -3.87, 0], [0.38, 0, -1.25]]}, {"site": "O3", "mean": -2.53, "tensor": [[-2.02, -0.65, 0.13], [-0.71, -2.31, 0.67], [0.14, 0.55, -3.26]]}]}, "structure": {"cell": {"a": 11.724, "b": 6.137, "c": 5.12, "beta": 110.07}, "sites": [["Sr", "4i", 0.2758, 0, 0.832], ["Ti", "2a", 0, 0, 0], ["Ti", "4h", 0, 0.2652, 0.5], ["O", "4i", 0.0947, 0, 0.3994], ["O", "4i", 0.3988, 0, 0.5316], ["O", "8j", 0.0961, 0.2176, 0.8861]], "relaxed_in": "r²SCAN", "starting_structure": "a calculated one, made by putting other elements into a structure from the Materials Project or the Crystallography Open Database and relaxing it with the learned potential PET-OMat"}, "ground_state": {"method": "r²SCAN", "program": "dft", "energy_above_hull_meV_per_atom": 46, "magnetic_order": "none"}, "run_times": {"this_property": ["HSE06 single point (13 atoms, 16 k-points): 10 s on 16 vCPUs (AMD EPYC).", "HSE06 DFPT permittivity and Born charges with their ground state, 2 runs (13 atoms): 5.5 min (16 k-points) and 10 min (60 k-points) on 16 vCPUs (AMD EPYC).", "Together these used 4.2 vCPU-hours."]}}